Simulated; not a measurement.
{"formula": "Ca2Al2Se5", "space_group": "P-3m1", "property": "spin–orbit splittings at the band edges", "method": {"name": "r²SCAN with spin–orbit coupling", "program": "dft", "known_error": "In our tests on 11 semiconductors with no atom heavier than tellurium, r²SCAN's split-off energies were typically 5% under the measured ones (in Carrier and Wei, arXiv:cond-mat/0403409), while its gaps are usually too narrow, and its spin splittings have had only one test against measurement (Sakano et al., arXiv:1205.3005)."}, "notes": ["The bands, and so the gap, were made self-consistent with spin–orbit coupling, with no atom moved.", "The crystal has an inversion, which with time reversal keeps every level twofold, so no band's spins are split.", "The remaining notes are on the crystal's structure and ground state.", "The gap in r²SCAN+rVV10 is typically 20 to 30% too narrow, by our tests."], "values": {"r²SCAN_gap_without_the_coupling_eV": 1.36, "r²SCAN_gap_with_the_coupling_eV": 1.23, "valence_top_at": "Γ", "conduction_bottom_at": "Γ", "valence_spin_splitting_meV": 0, "valence_spin_splitting_coefficient_α_eV_Å": 0, "conduction_spin_splitting_meV": 0, "conduction_spin_splitting_coefficient_α_eV_Å": 0}, "structure": {"cell": {"a": 4.006, "c": 16.669}, "sites": [["Ca", "2d", "1/3", "2/3", 0.1056], ["Al", "2d", "1/3", "2/3", 0.6582], ["Se", "1a", 0, 0, 0], ["Se", "2d", "1/3", "2/3", 0.4013], ["Se", "2d", "1/3", "2/3", 0.7949]], "relaxed_in": "r²SCAN+rVV10", "starting_structure": "a guess, made by putting other elements into another crystal's structure, and relaxing or resizing it with learned potentials"}, "ground_state": {"method": "r²SCAN+rVV10", "program": "dft", "energy_above_hull_meV_per_atom": 85, "magnetic_order": "none"}, "notes_on_the_results": {"notes": ["Without the coupling, neither edge is a threefold level that lies clear of the other bands, so no split-off energy is given."]}, "run_times": {"this_property": ["r²SCAN single point, 2 runs (9 atoms): 8 s (72 k-points) and 10 s (225 k-points) on 4 vCPUs (AMD EPYC).", "r²SCAN single point with band energies, 2 runs (9 atoms, 72 k-points): 8 s (bands at 4 k-points) and 14 s (bands at 59 k-points) on 4 vCPUs (AMD EPYC).", "r²SCAN+SOC single point with band energies (9 atoms, 72 k-points, with a search for the band edges over many further k-points): 9 s on 16 vCPUs (AMD EPYC).", "Together these used 5.1 vCPU-minutes."]}}